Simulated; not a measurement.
{"formula": "TaPdAu", "space_group": "Imm2", "property": "relaxed structure and formation energy", "method": {"name": "r²SCAN", "program": "our DFT code", "known_error": "On alloys and other crystals with few anions or none in our tests, it missed measured formation enthalpies by 0.05 eV per atom and volumes by 1.5% on average. Its competing phases and elements may have used any of our builds. Put on one zero, their energies agreed within 0.13 meV per atom in nine of ten, but about one magnetic run in fifty ended in another state."}, "notes": ["A learned potential took the relaxation's first steps, and DFT finished it. No distortion of lower symmetry was looked for, except any that an order of spins or orbitals brings, so the crystal may be unstable against one.", "The values with spin–orbit coupling rest on a further run, with no atom moved. All the others leave it out. In our tests on six compounds, our DFT code and VASP differed by 0.01 eV per atom on average in the coupling's effect on the formation energy.", "The hull is built from a list of measured and predicted phases of these elements, in the same method. Most of those were relaxed by a learned potential and then loosely by DFT, which in a few left the potential's cell as it was.", "In our tests the cohesive energies of 22 transition metals missed by 0.4 eV per atom on average, and a compound carries its elements' errors in proportion.", "The states at the Fermi level are averaged over about 0.1 eV.", "The formation energy is relative to bcc Ta, fcc Pd (ferromagnetic in r²SCAN, unlike the real metal; the moments lower that metal by about 10 meV per Pd atom) and fcc Au.", "Our list of phases has no other structure of this formula, so none was compared."], "values": {"formation_energy_eV_per_atom": -0.322, "energy_above_hull_meV_per_atom": 0, "cohesive_energy_eV_per_atom": 5.48, "band_gap_eV": 0.0, "states_at_fermi_level_per_eV_per_atom": 0.42, "unenhanced_sommerfeld_coefficient_mJ_per_K2_per_mol_of_atoms": 0.99, "density_g_per_cm3": 16.48, "volume_Å3_per_atom": 16.26, "magnetic_order": "none", "formation_energy_with_spin_orbit_eV_per_atom": -0.343, "band_gap_with_spin_orbit_eV": 0.0, "states_at_fermi_level_with_spin_orbit_per_eV_per_atom": 0.43, "dimensions_of_bonding": 3, "is_polar": true, "nearest_neighbours_Å": {"Pd–Au": 2.81, "Ta–Au": 2.81}, "neighbours": {"Ta": "5 Au (1 at 2.81 and 4 at 2.84 Å), 5 Pd (4 at 2.82 and 1 at 2.85 Å) and 2 Ta at 2.91 Å [cuboctahedron]", "Pd": "5 Au (1 at 2.81 and 4 at 2.84 Å), 5 Ta (4 at 2.82 and 1 at 2.85 Å) and 2 Pd at 2.91 Å [cuboctahedron]", "Au": "5 Pd (1 at 2.81 and 4 at 2.84 Å), 5 Ta (1 at 2.81 and 4 at 2.84 Å) and 2 Au at 2.91 Å [cuboctahedron]"}, "lowest_mixture_of_other_formulas": [{"formula": "TaPd2Au2", "space_group": "C2/m", "share_of_atoms": 0.556, "formation_energy_eV_per_atom": -0.331, "structure_is_from": "Alexandria"}, {"formula": "Ta3Au2", "space_group": "I4/mmm", "share_of_atoms": 0.278, "formation_energy_eV_per_atom": -0.172, "structure_is_by_analogy": true}, {"formula": "TaPd2", "space_group": "Immm", "share_of_atoms": 0.167, "formation_energy_eV_per_atom": -0.456, "structure_is_from": "the Materials Project"}], "energy_above_that_mixture_meV_per_atom": -14}, "structure": {"cell": {"a": 2.906, "b": 3.963, "c": 8.473}, "sites": [["Ta", "2a", 0, 0, 0], ["Pd", "2a", 0, 0, 0.3367], ["Au", "2a", 0, 0, 0.6678]], "relaxed_in": "r²SCAN", "before_relaxation": {"source": "a calculated one from the Alexandria database", "space_group": "Imm2", "cell": {"a": 2.922, "b": 4.004, "c": 8.545}, "sites": [["Ta", "2a", 0, 0, 0], ["Pd", "2a", 0, 0, 0.3372], ["Au", "2a", 0, 0, 0.6679]]}}, "notes_on_the_results": {"notes": ["The relaxed crystal is itself among the listed phases, one from Alexandria.", "No lower state came from starting with parallel or opposed spins."]}, "run_times": {"relaxation_and_ground_state": ["The learned potential PET-MAD, first guess at the structure, which DFT may not use (3 atoms): 15 s on 4 vCPUs (AMD EPYC).", "Our DFT code, r²SCAN single point, 12 runs: from 7 s (3 atoms, 768 k-points, light settings) to 28 s (6 atoms, 384 k-points, spin-polarised, light settings) on 4 vCPUs (AMD EPYC), summing to 2.8 min.", "Our DFT code, r²SCAN relaxation (3 atoms, 960 k-points, 6 steps): 20 s on 4 vCPUs (AMD EPYC).", "Our DFT code, r²SCAN relaxation (3 atoms, 4,608 k-points, 6 steps): 17 s on 16 vCPUs (AMD EPYC).", "Our DFT code, r²SCAN single point with band energies (3 atoms, 1,024 k-points, bands at 645 k-points): 23 s on 4 vCPUs (AMD EPYC).", "Our DFT code, r²SCAN single point with density of states (3 atoms, 3,087 k-points): 27 s on 4 vCPUs (AMD EPYC).", "Our DFT code, r²SCAN+SOC single point with density of states (3 atoms, 3,087 k-points): 30 s on 16 vCPUs (Intel Xeon).", "Together these used 29 vCPU-minutes."]}}